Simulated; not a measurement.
{"formula": "UBr2F", "space_group": "R3m", "property": "band gap", "method": {"name": "HSE06, without phonons or spin–orbit coupling", "program": "dft", "known_error": "We have no test on such magnets, and in our tests on four magnetic dioxides of actinides HSE06 missed the measured gap by 0.3 eV on average."}, "notes": ["The least direct gap is taken within one spin.", "Spin–orbit coupling, which is left out, splits a partly filled f shell, and may change this gap markedly.", "Coordinates of k are in the reciprocal axes of the conventional cell.", "The remaining notes are on the crystal's structure and ground state.", "A partly filled 5f shell has several states in r²SCAN, and a calculation can end in one that is up to 0.1 eV per atom above the lowest, with another gap and another ranking of the magnetic orders.", "The ground state's moments on uranium are the spins alone, without the orbital moments that spin–orbit coupling brings. The real moments on uranium, and their order, may be quite different, or they may vanish.", "r²SCAN puts the filled 5f levels of uranium too high and the empty ones too low, so the real gap may be much wider than r²SCAN's, as it was by 1.5 to 2 eV in our tests of three dioxides.", "r²SCAN+rVV10 can choose the wrong magnetic order, or give one to a crystal that really has none."], "caution": "The crystal's structure or ground state is in some doubt; see the notes after the results.", "values": {"band_gap_eV": 2.25, "gap_type": "indirect", "valence_top_at": "zone-boundary point k = (0.5, 0, 0.5)", "conduction_bottom_at": "zone-boundary point k = (0, 0, 1.5)", "least_direct_gap_eV": 2.35, "least_direct_gap_at": "zone-boundary point k = (0, 0, 1.5)", "band_gap_with_spin_orbit_eV": null}, "structure": {"cell": {"a": 4.177, "c": 20.87}, "sites": [["U", "3a", 0, 0, 0], ["Br", "3a", 0, 0, 0.2401], ["Br", "3a", 0, 0, 0.4265], ["F", "3a", 0, 0, 0.6666]], "relaxed_in": "r²SCAN+rVV10", "starting_structure": "a calculated one from the Alexandria database"}, "ground_state": {"method": "r²SCAN+rVV10", "program": "dft", "energy_above_hull_meV_per_atom": 0, "band_gap_eV": 0.98, "band_gap_with_spin_orbit_eV": 0.84, "magnetic_order": "ferromagnetic", "kind_of_order_is_decided_in_this_method": false}, "notes_on_the_results": {"notes": ["Both edges belong to the majority spin.", "HSE06 with spin–orbit coupling isn't set up here for magnets. The change that the coupling makes in r²SCAN+rVV10 would leave a gap of 2.11 eV, but what it does to this partly filled shell there needn't hold in HSE06.", "The remaining notes are on the crystal's structure and ground state.", "The magnetic order is undecided, since the lowest states are too close to rank with confidence.", "The gap depends on the order: in r²SCAN+rVV10 and on the same k-points, another state, with opposed spins and no net moment, has a gap that is 0.31 eV wider.", "A distortion to a lower symmetry shifts atoms by up to 0.02 Å, which is averaged out in the structure that is given."]}, "run_times": {"this_property": ["HSE06 single point with band energies, 2 runs (4 atoms, 64 k-points, bands at 3 k-points, spin-polarised): 52 s to 7.2 min each on 16 vCPUs (AMD EPYC).", "PBEsol+U single point, 2 runs (4 atoms, 24 k-points, spin-polarised): 11 to 17 s each on 4 vCPUs (Intel Xeon).", "PBEsol+U search for the lowest filling of the orbitals (4 atoms, 24 k-points, spin-polarised, light settings): 13 s on 4 vCPUs (Intel Xeon).", "Together these used 2.2 vCPU-hours."]}}